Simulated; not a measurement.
{"conductor": "Cu (fcc)", "boundary": "Σ13 (320)[001] symmetric tilt boundary", "disorientation_deg": 22.6, "guest": "P", "series": ["The resistance that guests add to the Σ13 (320)[001] symmetric tilt boundary of Cu (fcc)", "The resistance that P adds to conductors' grain boundaries"], "method": "Landauer transmission at zero bias between two semi-infinite perfect crystals, from plane-wave PAW DFT in our DFT code, in r²SCAN, PBEsol and LAK (the meta-GGA of Lebeda, Aschebrock and Kümmel), all on one structure. The junction's potential comes from a slab of 98 atoms, with about 15 Å or more of each crystal, k-points that span 38 Å or more, a Gaussian smearing of 0.1 eV and no search for lower electronic states. Each crystal's potential comes from a bulk run of its own. The plane waves fade out smoothly around 450 eV in r²SCAN, 360 eV in PBEsol and 570 eV in LAK. The conductance per area, G, is averaged over the electrons' energies at 300 K, with the atoms at rest, and is summed over 605 inequivalent k-points in r²SCAN, which the program refined. With G₁ and G₂ the perfect crystals' ballistic conductances, the specific resistance is 1/G − (1/G₁ + 1/G₂)/2, a formula that takes the arriving electrons' directions to be randomised. 1 fΩ m² is 10⁻¹⁵ Ω m². Those sizes and methods are of the cell with 4.34 guests per nm². The clean boundary has the same cutoffs, in its own repeat.", "structure_found_by": "The clean boundary is flat, ordered and at 0 K. 3,648 trials on interatomic potentials, ranked by the learned potential PET-MAD, proposed its forms. r²SCAN relaxed the best in a periodic bicrystal, whose boundaries are about 13 Å apart, and this is the lowest that ended soundly, or the simplest that ties with it. It was then set between two perfect crystals at r²SCAN's lattice, which were held at the offset of that bicrystal's grains, and r²SCAN relaxed the 19 Å between them again, in a slab with about 7 Å or more of each. At 1.45 guests per nm², a learned potential proposed the guest's sites, r²SCAN relaxed 7 of them, and the lowest sound one was taken. Each denser cell starts from that site in a smaller repeat, with no new search, so it needn't be the lowest form at its coverage, and whether it would form wasn't calculated. Every cell was relaxed as a bicrystal with guests at one of its two boundaries, whose grains could part and slide, and then between perfect crystals as the clean one was. The guests are an ordered array, and not a random one. The dilute guest had no moment over 0.1 μB, so no cell has spin.", "tests": "On 15 ordered grain boundaries in 11 conductors, 25 Å of each crystal in the slab changed the resistance by at most 0.5%. Relaxing a region about 10 Å thicker around each of those boundaries changed its resistance by at most 2%. As a second code, SIESTA with TBtrans repeated 200 of our smaller ordered boundaries in PBEsol, on the same structures and by the same formula. Of those, 95 had a guest, and 183 were drawn at random. It gave no result on 2 more. Our DFT code's whole resistance differed from SIESTA's by a median 1.3%, and by at most 20%. In seven null tests, in which the guest was the host's own atom in a shaken supercell, the resistance came within 1.5% of the clean boundary's, and our margin for a real change is twice that. Without the refined run, what the guests add in the main method moved by a median 0.2% of the clean boundary's resistance, and by at most 3%, in 51 cells of 19 cases. A null test at copper's coherent twin was then 3.6% off, so without that run the margin is 7% at a boundary that reflects under a tenth.", "lab_check": "We found no usable measurement of what a known amount of an impurity adds to a boundary's resistance. On elemental metals' clean boundaries this method missed its lab check, as in earlier studies, since real polycrystals resisted up to several times as much.", "the_dilute_site": {"about": "In r²SCAN, PBEsol and RPBE, on r²SCAN's structures, scaled to each method's lattice, at a fixed length and at 0 K. A negative energy favours the boundary over the guest's lowest site in the bulk. In 20 tests, twice the area moved such an energy by about 0.04 eV on average (3 to 6% of the mean size), and by 0.2 eV at most. The lab check above isn't of these energies.", "sort": "in place of Cu", "distance_from_the_boundary's_plane_A": 1.22, "segregation_energy_eV": {"r²SCAN": -0.8, "PBEsol": -0.77, "RPBE": -0.73}}, "by_coverage": [{"guests_per_nm2": 1.45, "guests'_spacing_along_their_rows_and_between_those_A": [8.4, 8.2], "doubts": ["Some of these results are doubtful; see the notes after them."], "results": {"r²SCAN": {"specific_resistance_fOhm_m2": 0.282, "conductance_per_fOhm_m2": 0.877, "perfect_crystal's_ballistic_conductance_per_fOhm_m2": 1.16, "percent_of_channels_reflected": 24.7, "program's_estimate_of_the_k_sum's_error_in_the_conductance_percent": 0.7}, "PBEsol": {"specific_resistance_fOhm_m2": 0.274, "conductance_per_fOhm_m2": 0.8837, "perfect_crystal's_ballistic_conductance_per_fOhm_m2": 1.17, "percent_of_channels_reflected": 24.2, "program's_estimate_of_the_k_sum's_error_in_the_conductance_percent": 0.7}, "LAK": {"specific_resistance_fOhm_m2": 0.291, "conductance_per_fOhm_m2": 0.8681, "perfect_crystal's_ballistic_conductance_per_fOhm_m2": 1.16, "percent_of_channels_reflected": 25.3, "program's_estimate_of_the_k_sum's_error_in_the_conductance_percent": 0.7}}, "clean_boundary's_specific_resistance_fOhm_m2": {"r²SCAN": 0.117, "PBEsol": 0.116, "LAK": 0.12}, "added_resistance_fOhm_m2": {"r²SCAN": 0.164, "PBEsol": 0.159, "LAK": 0.171}, "added_as_percent_of_the_clean": {"r²SCAN": 140, "PBEsol": 137, "LAK": 142}, "agreement": "All 3 methods with a value have it raise the resistance, by 137% to 142%.", "in_r²SCAN": {"guest's_neighbours_within_1.25_times_its_shortest_bonds_A": {"Cu": [2.23, 2.3, 2.35, 2.35, 2.36, 2.38, 2.38, 2.4, 2.4]}, "widening_over_the_clean_boundary_A": -0.02, "grains'_slide_from_the_start_A": 0.16, "largest_change_in_a_distance_under_3.5_A_from_the_start_A": 0.06, "guest's_Bader_charge_e": -0.59}, "notes_on_the_results": {"doubts": ["In r²SCAN and PBEsol and LAK this cell or the clean one lacks the second, refined self-consistent run, so their difference is less sure."]}}, {"guests_per_nm2": 4.34, "guests'_spacing_along_their_rows_and_between_those_A": [3.6, 6.4], "doubts": ["Some of these results are doubtful; see the notes after them."], "results": {"r²SCAN": {"specific_resistance_fOhm_m2": 0.531, "conductance_per_fOhm_m2": 0.7197, "perfect_crystal's_ballistic_conductance_per_fOhm_m2": 1.16, "percent_of_channels_reflected": 38.2, "program's_estimate_of_the_k_sum's_error_in_the_conductance_percent": 0.6}, "PBEsol": {"specific_resistance_fOhm_m2": 0.511, "conductance_per_fOhm_m2": 0.7316, "perfect_crystal's_ballistic_conductance_per_fOhm_m2": 1.17, "percent_of_channels_reflected": 37.4, "program's_estimate_of_the_k_sum's_error_in_the_conductance_percent": 0.5}, "LAK": {"specific_resistance_fOhm_m2": 0.561, "conductance_per_fOhm_m2": 0.7035, "perfect_crystal's_ballistic_conductance_per_fOhm_m2": 1.16, "percent_of_channels_reflected": 39.5, "program's_estimate_of_the_k_sum's_error_in_the_conductance_percent": 0.6}}, "clean_boundary's_specific_resistance_fOhm_m2": {"r²SCAN": 0.117, "PBEsol": 0.116, "LAK": 0.12}, "added_resistance_fOhm_m2": {"r²SCAN": 0.413, "PBEsol": 0.395, "LAK": 0.441}, "added_as_percent_of_the_clean": {"r²SCAN": 352, "PBEsol": 341, "LAK": 367}, "agreement": "All 3 methods with a value have it raise the resistance, by 341% to 367%.", "in_r²SCAN": {"guest's_neighbours_within_1.25_times_its_shortest_bonds_A": {"Cu": [2.24, 2.27, 2.37, 2.37, 2.38, 2.39, 2.39, 2.41, 2.41]}, "widening_over_the_clean_boundary_A": -0.1, "grains'_slide_from_the_start_A": 0.39, "largest_change_in_a_distance_under_3.5_A_from_the_start_A": 0.19, "guest's_Bader_charge_e": -0.62}, "notes_on_the_results": {"doubts": ["From its start at the searched site the grains slid by 0.4 Å, and neighbours' distances changed by up to 0.2 Å. So the boundary has changed its form, and the added resistance includes that.", "In r²SCAN and PBEsol and LAK this cell or the clean one lacks the second, refined self-consistent run, so their difference is less sure."]}}], "the_boundary": {"about": "In r²SCAN, for the clean boundary in the periodic bicrystal. A bond joins atoms within 3.05 Å. An atom is disturbed if its neighbours lie, as a root mean square, over a tenth of the shortest bond from their places in either grain.", "lattice_constants_A": [3.576, 3.576, 3.576], "energy_J_m2": 0.842, "excess_volume_A3_per_A2": 0.23, "repeat's_area_A2": 23.0, "the_boundary's_plane_is": "a mirror", "disturbed_atoms_per_nm2": 34.7, "net_bonds_missing_per_nm2": 13.0, "shortest_distances_A": {"bicrystal": {"Cu–Cu": 2.27}, "bulk": {"Cu–Cu": 2.53}}}, "structure_at_4.34_guests_per_nm2": {"guest's_place_among_the_atoms_between_counted_from_0": 17, "repeat_in_the_plane_A": [[3.5757, 0.0, 0.0], [1.7878, 6.4461, 0.0]], "lower_crystal": {"fills_the_heights_below_A": 3.109, "vectors_A": [[-3.5757, 0.0, 0.0], [-1.7878, -6.4461, 0.0], [0.0, 2.4793, 0.4959]], "atoms_A": [["Cu", 0.0, -0.013, 6.332]]}, "atoms_between_A": [["Cu", 1.788, 4.45, 3.361], ["Cu", 3.576, 0.482, 3.846], ["Cu", 3.576, 2.971, 4.349], ["Cu", 3.576, 5.441, 4.858], ["Cu", 1.788, 1.483, 5.317], ["Cu", 1.788, 3.963, 5.857], ["Cu", 1.788, 6.43, 6.321], ["Cu", 3.576, 2.487, 6.818], ["Cu", 3.576, 4.936, 7.377], ["Cu", 1.788, 0.989, 7.758], ["Cu", 1.788, 3.473, 8.388], ["Cu", 1.788, 5.913, 8.803], ["Cu", 3.576, 2.031, 9.244], ["Cu", 3.576, 4.446, 9.962], ["Cu", 1.788, 0.515, 10.175], ["Cu", 1.788, 3.021, 11.177], ["Cu", 1.788, 5.486, 11.392], ["P", 3.576, 1.42, 11.433], ["Cu", 1.788, 0.403, 12.644], ["Cu", 3.576, 4.281, 12.755], ["Cu", 3.576, 1.889, 13.618], ["Cu", 1.788, 5.765, 13.979], ["Cu", 1.788, 3.345, 14.415], ["Cu", 1.788, 0.851, 15.064], ["Cu", 3.576, 4.797, 15.404], ["Cu", 3.576, 2.359, 16.005], ["Cu", 1.788, 6.295, 16.477], ["Cu", 1.788, 3.837, 16.946], ["Cu", 1.788, 1.357, 17.497], ["Cu", 3.576, 5.316, 17.937], ["Cu", 3.576, 2.852, 18.46], ["Cu", 3.576, 0.366, 18.958], ["Cu", 1.788, 4.335, 19.442], ["Cu", 1.788, 1.862, 19.957], ["Cu", 3.576, 5.824, 20.43], ["Cu", 3.576, 3.351, 20.937], ["Cu", 3.576, 0.867, 21.434], ["Cu", 1.788, 4.838, 21.925]], "upper_crystal": {"fills_the_heights_above_A": 22.174, "vectors_A": [[3.5757, 0.0, 0.0], [1.7878, 6.4461, 0.0], [0.0, -2.4793, 0.4959]], "atoms_A": [["Cu", 0.0, 0.377, 18.95]]}}, "run_times": ["r²SCAN relaxation between two leads, in our DFT code (66 atoms): 12 s on one H200.", "r²SCAN relaxation of a bicrystal and its third vector, in our DFT code, 2 runs (150 atoms): 89 to 159 s each on 32 vCPUs (AMD EPYC, AMD EPYC 9755).", "r²SCAN relaxation between two leads, in our DFT code, 2 runs (66 to 198 atoms): 59 to 226 s each on 32 vCPUs (AMD EPYC).", "r²SCAN transmission in our DFT code, 3 runs (98 to 294 atoms): 50 to 202 s each on one H100.", "PBEsol transmission in our DFT code, 3 runs (98 to 294 atoms): 50 to 188 s each on one H100.", "LAK transmission in our DFT code, 2 runs (98 to 294 atoms): 75 to 318 s each on one H100.", "LAK transmission in our DFT code (98 atoms): 562 s on 32 vCPUs (AMD EPYC).", "r²SCAN relaxation of a bicrystal and its third vector, in our DFT code, 2 runs (50 atoms): 28 to 222 s each on 16 vCPUs (Intel Xeon)."]}